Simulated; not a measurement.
{"formula": "GdBi3O4Cl4", "space_group": "Pmm2", "property": "electric field gradients and quadrupole couplings", "method": {"name": "r²SCAN+rVV10", "program": "dft", "known_error": "In our tests on 74 crystals, none a known magnet or with a U, 83 quadrupole couplings lay typically 10% from the measured ones, but small ones can be far off, and in four salts with nearly degenerate d orbitals Fe's Mössbauer splittings were mostly 1.6 to 3 times too large."}, "notes": ["The gradients are for atoms at rest. Vzz is the tensor's principal value of largest size. A coupling is the size of eQVzz/h, for the isotope's tabulated quadrupole moment Q (Stone, IAEA, INDC(NDS)-0833, 2021, and for Bi arXiv:2503.19488). A site's number counts its element's sites in the structure's order. The gradients are calculated with harder PAW data than usual, which can change the gradients at elements other than Bi by about a tenth.", "Spin–orbit coupling is left out, which can move the gradients at and beside Gd and Bi. In our tests it moved some heavy elements' by next to nothing, and Bi's in Bi₂Se₃ by over half.", "The gradient at Gd is less sure than the known error says: in our tests on three metals, Gd's was 0.4 to 1.6 times the measured one.", "The gradients are those of the magnetic state, whose order, uneven filling of the orbitals or slight distortion can give a site a gradient or an asymmetry that the structure's symmetry forbids. Where it makes a site's atoms differ, the largest is given. An NQR line leaves out the hyperfine field of that order, which would split it.", "The remaining notes are on the crystal's structure and ground state.", "Without spin–orbit coupling, a wide gap in r²SCAN+rVV10 of an oxide of Bi is typically within about 10% of the measured edge of absorption.", "With spin–orbit coupling a gap in r²SCAN+rVV10 is usually too narrow, so it needn't be nearer the real one than the gap without.", "r²SCAN+rVV10 can choose the wrong magnetic order, or give one to a crystal that really has none."], "caution": "Some of these results are doubtful; see the notes after them.", "structure": {"cell": {"a": 3.874, "b": 7.789, "c": 7.279}, "sites": [["Gd", "1a", 0, 0, 0], ["Bi", "1b", 0, 0.5, 0.0117], ["Bi", "2h", 0.5, 0.2466, 0.3459], ["O", "1c", 0.5, 0, 0.1792], ["O", "1d", 0.5, 0.5, 0.175], ["O", "2g", 0, 0.2533, 0.1755], ["Cl", "1a", 0, 0, 0.5387], ["Cl", "1b", 0, 0.5, 0.5359], ["Cl", "2h", 0.5, 0.2296, 0.8302]], "relaxed_in": "r²SCAN+rVV10", "starting_structure": "a calculated one, made by putting other elements into a structure from the Materials Project or the Crystallography Open Database and relaxing it with the learned potential PET-OMat"}, "values": {"sites": {"Gd": {"Vzz_1e21_V_per_m2": 9.19, "asymmetry": 0.37, "isotope": "155Gd", "quadrupole_coupling_size_MHz": 282, "highest_NQR_line_MHz": 144}, "Bi1": {"Vzz_1e21_V_per_m2": -23.0, "asymmetry": 0.16, "Vzz_axis": "along c", "isotope": "209Bi", "quadrupole_coupling_size_MHz": 235, "highest_NQR_line_MHz": 39.0}, "Bi2": {"Vzz_1e21_V_per_m2": -17.5, "asymmetry": 0.09, "Vzz_axis": "at 40° to its shortest bond (to O)", "isotope": "209Bi", "quadrupole_coupling_size_MHz": 179, "highest_NQR_line_MHz": 29.7}, "O1": {"Vzz_1e21_V_per_m2": -4.2, "asymmetry": 0.92, "isotope": "17O", "quadrupole_coupling_size_MHz": 2.6, "highest_NQR_line_MHz": 0.697}, "O2": {"Vzz_1e21_V_per_m2": 0.85, "asymmetry": 0.09, "isotope": "17O", "quadrupole_coupling_size_MHz": 0.525, "highest_NQR_line_MHz": 0.157}, "O3": {"Vzz_1e21_V_per_m2": -3.7, "asymmetry": 0.11, "isotope": "17O", "quadrupole_coupling_size_MHz": 2.29, "highest_NQR_line_MHz": 0.686}, "Cl1": {"Vzz_1e21_V_per_m2": -0.88, "asymmetry": 0.25, "isotope": "35Cl", "quadrupole_coupling_size_MHz": 1.73, "highest_NQR_line_MHz": 0.875}, "Cl2": {"Vzz_1e21_V_per_m2": -2.35, "asymmetry": 0.21, "isotope": "35Cl", "quadrupole_coupling_size_MHz": 4.65, "highest_NQR_line_MHz": 2.34}, "Cl3": {"Vzz_1e21_V_per_m2": -3.75, "asymmetry": 0.15, "isotope": "35Cl", "quadrupole_coupling_size_MHz": 7.42, "highest_NQR_line_MHz": 3.72}}}, "ground_state": {"method": "r²SCAN+rVV10", "program": "dft", "energy_above_hull_meV_per_atom": 0, "magnetic_order": "antiferromagnetic"}, "notes_on_the_results": {"notes": ["By Löwdin's projections, Bi1's p orbital along the axis of Vzz holds 0.63 electrons, and the two across it 0.53 each on average; Bi2's p orbital along the axis of Vzz holds 0.59 electrons, and the two across it 0.54 each on average. These counts move charge from anions to cations, so they compare only between sites with like neighbours, and to about 0.03 electron. In our tests an imbalance of under 0.2 electron followed the gradient poorly.", "Where the asymmetry is near 1, Vzz's sign and axis say little.", "The remaining notes are on the crystal's structure and ground state.", "The crystal's strongest bonds, judged by their lengths, formed layers before its relaxation, and now form a three-dimensional network."]}, "run_times": {"this_property": ["r²SCAN+rVV10 single point with electric field gradients (24 atoms, 96 k-points, spin-polarised, 800 eV cutoff): 78 s on 16 vCPUs (AMD EPYC).", "r²SCAN+rVV10 single point (24 atoms, 96 k-points, spin-polarised): 80 s on 16 vCPUs (Intel Xeon).", "Together these used 42 vCPU-minutes."]}}